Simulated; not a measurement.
{"formula": "Ti2OF5", "space_group": "P3_221", "property": "refractive index and optical absorption", "method": {"name": "r²SCAN+U by independent particles, moved to HSE06's gap, without excitons, local fields, phonons or spin–orbit coupling", "program": "dft", "known_error": "We have no test on magnets, and in our tests on 54 other crystals with direct gaps over 1.2 eV, it missed the refractive index measured below the gap by 3% on average."}, "notes": ["In a magnet one shift for all transitions is crude, and those within an ion's own shell, which colour many such crystals, are missing.", "HSE06 can hold up moments and open a false gap in a compound that is really a metal, as many with one d electron or a mixed valence are.", "The onsets share the error of HSE06's gap. In our tests on seven magnetic oxides of Ti or V, HSE06's gap was 0.9 to 2.2 eV wider than the measured one.", "The remaining notes are on the crystal's structure and ground state.", "In our tests on five chlorides and bromides, the gap in r²SCAN with a U was up to 1.5 eV too narrow. We have tested no fluoride, whose gap may be several eV too narrow.", "r²SCAN+U can choose the wrong magnetic order, or give one to a crystal that really has none.", "A U can give moments to a compound with one d electron that really has none, as it does the metal SrVO₃, and VO₂, whose ions really pair."], "caution": "The crystal's structure or ground state is in some doubt; see the notes after the results.", "values": {"refractive_index_at_long_wavelengths": 2.09, "electronic_permittivity": 4.35, "refractive_index_at_589_nm": 1.89, "refractive_index_at_589_nm_by_polarisation": {"across c": 1.97, "along c": 1.73}, "birefringence_at_long_wavelengths": 0.063, "birefringence_at_589_nm": 0.239, "abbe_number": null, "onset_of_direct_absorption_at_1_per_μm_eV": 1.6, "onset_above_band_gap_eV": 0.28, "onset_of_direct_absorption_at_10_per_μm_eV": 1.72, "direct_absorption_at_589_nm_per_μm": 44, "efficiency_of_an_ideal_solar_cell_0.5_μm_thick_by_direct_absorption_percent": 23.3}, "structure": {"cell": {"a": 5.374, "c": 13.504}, "sites": [["Ti", "6c", 0.0156, 0.3227, 0.0788], ["O", "3a", 0.867, 0, "2/3"], ["F", "3b", 0.7703, 0, "1/6"], ["F", "6c", 0.1223, 0.681, 0.5067], ["F", "6c", 0.2372, 0.6831, 0.0039]], "relaxed_in": "r²SCAN+U (U = 1.4 eV on Ti)", "starting_structure": "a guess, made by putting other elements into another crystal's structure, and relaxing or resizing it with learned potentials"}, "ground_state": {"method": "r²SCAN+U", "program": "dft", "energy_above_hull_meV_per_atom": 21, "magnetic_order": "ferromagnetic", "kind_of_order_is_decided_in_this_method": false}, "notes_on_the_results": {"notes": ["Every transition is moved up by 0.74 eV, which makes the least direct gap 1.57 eV, as in HSE06. The band gap in HSE06 is 1.33 eV, and without phonons nothing is absorbed between the two.", "The transition across r²SCAN+U's least direct gap, at Γ, is forbidden or nearly so: its Kane energy 2|p|²/m is under 0.01 eV. No transition at that point up to 3.0 eV higher has a mean Kane energy of 1 eV.", "The polarisations' onsets lie close together: their spread, from where one reaches 1 per μm to where all do, is 0.01 eV.", "Up to 9 eV, the mean ε₂, smoothed by 0.1 eV, has peaks of 9.5 at 2.0 eV, 1.7 at 6.0 eV and 2.6 at 7.3 eV.", "Light of 589 nm lies above the direct gap, so the index there is the real part of a complex one, which we haven't tested and which can change fast with the wavelength. The mean index doesn't rise from 656 nm to 486, where it is 3.29 and 0.54, so it has no Abbe number.", "Sunlight (AM1.5G) offers 35.3 mA/cm² above the band gap of 1.33 eV, of which a film 500 nm thick on a mirror, with no reflection at its front, absorbs 24.7 by direct transitions. With only the radiative loss of a perfect absorber with that gap, a film's efficiency would be 23.3%.", "The remaining notes are on the crystal's structure and ground state.", "The search of magnetic orders also led to another form, with space group C2 and 13.80 Å³ per atom, which is 5 meV per atom lower.", "Another structure of this formula, one built by analogy with a form of V₂OF₅, in space group P2_1, lies 11 meV per atom below the crystal.", "The magnetic order is undecided, since the lowest states are too close to rank with confidence.", "The gap depends on the order: in r²SCAN+U and on the same k-points, another state, with opposed spins and no net moment, has no gap."]}, "run_times": {"this_property": ["HSE06 single point with band energies (24 atoms, 36 k-points, bands at 3 k-points, spin-polarised): 2.1 min on 16 vCPUs (AMD EPYC).", "r²SCAN+U single point with independent-particle optics (24 atoms, 400 k-points, 202 bands, k·p interpolation between the k-points, spin-polarised): 2.2 min on 16 vCPUs (AMD EPYC).", "r²SCAN+U single point with independent-particle optics (24 atoms, 400 k-points, 1 k-point for the optics, 61 empty bands, spin-polarised): 94 s on 16 vCPUs (AMD EPYC).", "Together these used 94 vCPU-minutes."]}}